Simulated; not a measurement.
{"formula": "NbIr", "space_group": "P4/mmm", "property": "relaxed structure and ground state", "method": {"name": "PBE0", "program": "dft", "in_general": "The crystal is relaxed with density functional theory in a plane-wave PAW code, using PBE0, a hybrid functional with a quarter of exact exchange, with spin. DFT starts from a learned potential's guess (PET-MAD or PET-OMat) where that lies near the starting structure, and from the starting structure too where the guess goes far. A few collinear magnetic orders are tried wherever a moment survives, and the relaxation keeps the starting symmetry unless such an order lowers it. All this is at 0 K, for perfectly ordered crystals, without zero-point energy, spin–orbit coupling, a Hubbard U or long-range dispersion forces. Here r²SCAN relaxes each crystal first and searches its magnetic orders. PBE0 then relaxes it again on a coarser k-mesh, and its energy is corrected to the usual mesh by the change that r²SCAN shows between the two. In HSE06, where we tested it, that leaves an error of about 2 meV per atom in an insulator, and up to 20 in a metal. Where both functionals give a crystal no moments and a gap of over 0.15 eV, and r²SCAN shows that the coarser mesh displaces its structure, that is corrected in the same way."}, "notes": ["PBE0 began from r²SCAN's result, and ran on a coarser k-mesh. Its energy is corrected to the usual mesh by the change that r²SCAN shows between the two, which in a metal leaves it uncertain by 5 to 20 meV per atom."], "structure": {"cell": {"a": 2.847, "c": 3.86}, "sites": [["Nb", "1a", 0, 0, 0], ["Ir", "1d", 0.5, 0.5, 0.5]], "relaxed_in": "PBE0", "starting_structure": "a measured one from the Crystallography Open Database", "before_relaxation": {"space_group": "P4/mmm", "cell": {"a": 2.848, "c": 3.863}, "sites": [["Nb", "1a", 0, 0, 0], ["Ir", "1d", 0.5, 0.5, 0.5]]}}, "values": {"volume_Å3_per_atom": 15.64, "density_g_per_cm3": 15.14, "formation_energy_eV_per_atom": -0.67, "band_gap_eV": 0.0, "magnetic_order": "none"}, "measured": ["Measured at an unlisted temperature: a = 2.848 Å and c = 3.863 Å (Giessen and Grant, Acta Crystallographica, 1964; COD 2310164). The relaxed volume is 0.1% smaller."], "notes_on_the_results": {"notes": ["Relaxed NbIr: space group P4/mmm, 2 atoms in the primitive cell, 15.64 Å³ per atom, 15.14 g/cm³", "Neighbours: Nb has 8 Ir at 2.79 Å and 4 Nb at 2.85 Å [cuboctahedron]. Ir has 8 Nb at 2.79 Å and 4 Ir at 2.85 Å [cuboctahedron].", "Formation energy: −0.670 eV per atom, from bcc Nb (space group Im-3m) and fcc Ir (space group Fm-3m).", "Magnetism: no moments. No lower state with moments came from a search in r²SCAN, or from a start with high spins in PBE0.", "r²SCAN had relaxed the crystal to 15.84 Å³ per atom.", "Band gap (PBE0): none, so it is a metal."]}, "run_times": {"this_calculation": ["r²SCAN single point, 12 runs: from 4 s (2 atoms, 256 k-points, spin-polarised) to 14 s (4 atoms, 864 k-points, spin-polarised, light settings) on 4 vCPUs (Intel Xeon), summing to 1.7 min.", "r²SCAN relaxation, 3 runs (2 atoms): from 12 s (2,592 k-points, spin-polarised, 6 steps) to 23 s (6,760 k-points, 5 steps) on 4 vCPUs (Intel Xeon), summing to 51 s.", "PBE0 single point, 3 runs (2 atoms, 1,372 k-points): from 49 s to 16 min (spin-polarised) on 16 vCPUs, summing to 18 min.", "PBE0 single point, with its SCF unconverged (2 atoms, 1,372 k-points, spin-polarised): 10 min on 16 vCPUs (AMD EPYC).", "PBE0 relaxation (2 atoms, 1,372 k-points, 6 steps): 2.2 min on 16 vCPUs (AMD EPYC).", "Together these used 8.3 vCPU-hours."]}}